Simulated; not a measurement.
{"formula": "CsMnBr3", "space_group": "P6_3/mmc", "property": "the elastic constants, and the bulk, shear and Young's moduli", "method": {"name": "small strains, starting from the crystal as relaxed in PBE", "program": "our DFT code", "run_in": "PBE", "as_run": ["Our DFT code strained the relaxed crystal, in PBE."], "in_general": "The cell is strained slightly along each independent direction, its atoms are relaxed, and the elastic constants are read from the stresses, in the ground state's own method and magnetic order. The moduli are Hill's means for a dense polycrystal at 0 K. They say how a perfect crystal gives at first, and nothing of when it yields or breaks. Our DFT code, VASP or ABINIT gives the forces and stresses, and our own scripts fit the constants to them. Outside our DFT code they also relax the atoms, and they correct VASP's stress for its cutoff."}, "notes": ["Our DFT code strained the relaxed crystal, in PBE."], "caution": "Some of these results are doubtful; see the notes after them.", "values": {"bulk_modulus_in_GPa": 11, "shear_modulus_in_GPa": 5, "Young's_modulus_in_GPa": 12}, "structure": {"cell": {"a": 7.829, "c": 6.514}, "sites": [["Cs", "2c", "1/3", "2/3", 0.25], ["Mn", "2a", 0, 0, 0], ["Br", "6h", 0.8419, 0.6838, 0.25]], "relaxed_in": "PBE", "starting_structure": "a measured one from the Crystallography Open Database"}, "notes_on_the_results": {"notes": ["Elastic constants in GPa (atoms relaxed under strains of about 1%, x along a and y in the plane of a and b, averaged over magnetic domains): C₁₁ = 19.4, C₁₂ = 7.0, C₁₃ = 4.4, C₃₃ = 33.4, C₄₄ = 2.1.", "A polycrystal, by Hill's mean: bulk modulus 11.4 GPa, shear modulus 4.7 GPa, Young's modulus 12.5 GPa, Poisson's ratio 0.32. The crystal is so anisotropic that the mean is only a rough guide, since Reuss's and Voigt's bounds put the shear modulus between 3.7 and 5.8 GPa."]}, "run_times": {"this_calculation": ["Our DFT code, PBE relaxation in a fixed cell for the elastic constants, 7 runs (20 atoms, 36 k-points, spin-polarised): from 18 s (2 steps) to 45 s (4 steps) on 16 vCPUs, summing to 3.5 min."]}}